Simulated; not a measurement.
{"formula": "MnPd6As", "space_group": "P4/mmm", "property": "plasma frequency and Fermi velocity", "method": {"name": "r²SCAN", "program": "The DFT code and BoltzTraP2 26.3.1", "known_error": "In our tests on 28 metals, its plasma frequencies missed the measured ones by 13% in the median and were mostly too high, most of all in the magnets Fe and FeSn, at 1.7 and 2.6 times the measured."}, "notes": ["BoltzTraP2 interpolated the bands from 1085 irreducible k-points. The sums over the Fermi surface are at 300 K, without spin–orbit coupling. The plasma frequency is Drude's, unscreened. All electrons are taken to have one mean free path λ, which isn't calculated. Correlations that make electrons heavier are left out.", "These are the figures of the magnetic order that is given, and can change much with that order.", "The remaining notes are on the crystal's structure and ground state.", "r²SCAN can give a metal moments that are too large, or that the real one lacks, and can choose the wrong order."], "structure": {"cell": {"a": 3.9, "c": 7.873}, "sites": [["Mn", "1a", 0, 0, 0], ["Pd", "1c", 0.5, 0.5, 0], ["Pd", "1d", 0.5, 0.5, 0.5], ["Pd", "4i", 0, 0.5, 0.2507], ["As", "1b", 0, 0, 0.5]], "relaxed_in": "r²SCAN", "starting_structure": "a calculated one from the Alexandria database"}, "values": {"plasma_frequency_eV": 3.91, "rms_fermi_velocity_1e5_m_per_s": 3.9, "resistivity_times_mean_free_path_1e-16_ohm_m2": 15.0, "lowest_plasma_frequency_eV": 3.76, "highest_plasma_frequency_eV": 4.19, "resistivity_times_mean_free_path_along_best_axis_1e-16_ohm_m2": 13.3, "resistivity_times_mean_free_path_along_worst_axis_1e-16_ohm_m2": 16.0, "spin_polarisation_of_current_percent": 0}, "ground_state": {"method": "r²SCAN", "program": "dft", "energy_above_hull_meV_per_atom": 105, "magnetic_order": "ferromagnetic"}, "notes_on_the_results": {"notes": ["The plasma frequency is 3.76 eV in the ab plane and 4.19 along c, with a root mean square of 3.91.", "The resistivity times λ is 16.0 × 10⁻¹⁶ Ω m² in the ab plane and 13.3 along c, with a harmonic mean of 15.0.", "The mean plasma frequency is 2.76 eV for the majority spin and 2.76 eV for the minority spin, which add in squares. In these sums the two spins have 0.22 and 0.35 states per eV and atom, with root-mean-square velocities of 4.41 and 3.54 × 10⁵ m/s. With one relaxation time, the current's spin polarisation is 0%."]}, "run_times": {"this_property": ["r²SCAN single point with band energies, 9 runs (8 atoms, 784 k-points, spin-polarised): from 13 s (bands at 72 k-points) to 37 s (bands at 320 k-points) on 16 vCPUs (AMD EPYC), summing to 3.0 min.", "BoltzTraP2, band interpolation and Boltzmann transport, 4 runs (8 atoms, 16 bands): from 9 s (72 irreducible k-points) to 16 s (1,085 irreducible k-points) on 4 vCPUs (AMD EPYC), summing to 45 s.", "Together these used 51 vCPU-minutes."]}}